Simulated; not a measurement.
{"formula": "La4GaTe2Se", "space_group": "P2/m", "property": "relaxed structure and formation energy", "method": {"name": "r²SCAN+rVV10", "program": "dft"}, "notes": ["A learned potential took the relaxation's first steps, and DFT finished it. No distortion of lower symmetry was looked for, except any that an order of spins or orbitals brings, so the crystal may be unstable against one.", "The values with spin–orbit coupling rest on a further run, with no atom moved. All the others leave it out.", "The hull is built from a list of measured and predicted phases of these elements, in the same method. Most of those were relaxed by a learned potential and then loosely by DFT, which in a few left the potential's cell as it was.", "The states at the Fermi level are averaged over about 0.1 eV.", "A label such as La1 counts that element's sites, in the structure's order.", "Our list of phases has no other structure of this formula, so none was compared."], "values": {"formation_energy_eV_per_atom": -1.672, "energy_above_hull_meV_per_atom": 19, "cohesive_energy_eV_per_atom": 5.13, "band_gap_eV": 0.0, "states_at_fermi_level_per_eV_per_atom": 0.5, "unenhanced_sommerfeld_coefficient_mJ_per_K2_per_mol_of_atoms": 1.17, "density_g_per_cm3": 6.26, "volume_Å3_per_atom": 31.84, "magnetic_order": "none", "formation_energy_with_spin_orbit_eV_per_atom": -1.67, "band_gap_with_spin_orbit_eV": 0.0, "states_at_fermi_level_with_spin_orbit_per_eV_per_atom": 0.5, "dimensions_of_bonding": 3, "is_polar": false, "nearest_neighbours_Å": {"La–Ga": 3.04, "La–Se": 3.1, "La–Te": 3.24}, "neighbours": {"La1": "1 Ga at 3.04 Å, 2 Se at 3.10 Å and 3 Te (2 at 3.25 and 1 at 3.30 Å)", "La2": "2 Ga at 3.07 Å, 1 Se at 3.11 Å and 3 Te (1 at 3.24 and 2 at 3.27 Å)", "Ga": "6 La (2 at 3.04 and 4 at 3.07 Å) [octahedron]", "Te1": "6 La (2 at 3.24 and 4 at 3.25 Å)", "Te2": "6 La (4 at 3.27 and 2 at 3.30 Å)", "Se": "6 La (4 at 3.10 and 2 at 3.11 Å)"}, "lowest_mixture_of_other_formulas": [{"formula": "La6GaTe5", "space_group": "C2/m", "share_of_atoms": 0.579, "formation_energy_eV_per_atom": -1.68, "structure_is_from": "Alexandria"}, {"formula": "La4GaSe3", "space_group": "Pm-3m", "share_of_atoms": 0.333, "formation_energy_eV_per_atom": -1.908, "structure_is_from": "Alexandria"}, {"formula": "La3Ga2", "space_group": "C2/c", "share_of_atoms": 0.044, "formation_energy_eV_per_atom": -0.59, "structure_is_by_analogy": true}, {"formula": "La2Ga2Te", "space_group": "R-3m", "share_of_atoms": 0.044, "formation_energy_eV_per_atom": -1.283, "structure_is_by_analogy": true}], "energy_above_that_mixture_meV_per_atom": 19}, "structure": {"cell": {"a": 7.722, "b": 4.44, "c": 7.857, "beta": 108.99}, "sites": [["La", "2m", 0.2515, 0, 0.7714], ["La", "2n", 0.24, 0.5, 0.2303], ["Ga", "1a", 0, 0, 0], ["Te", "1f", 0, 0.5, 0.5], ["Te", "1g", 0.5, 0, 0.5], ["Se", "1e", 0.5, 0.5, 0]], "relaxed_in": "r²SCAN+rVV10", "before_relaxation": {"source": "a calculated one from the Alexandria database", "space_group": "P2/m", "cell": {"a": 7.736, "b": 4.455, "c": 7.883, "beta": 109}, "sites": [["La", "2m", 0.2533, 0, 0.7708], ["La", "2n", 0.2412, 0.5, 0.2314], ["Ga", "1a", 0, 0, 0], ["Te", "1f", 0, 0.5, 0.5], ["Te", "1g", 0.5, 0, 0.5], ["Se", "1e", 0.5, 0.5, 0]]}}, "notes_on_the_results": {"notes": ["Through its 3 Te and 2 Se, La1 shares edges with 8 La, and corners with 9 La (La–Se/Te–La 85 to 180°). Through its 3 Te and 1 Se, La2 shares edges with 5 La, and corners with 10 La (La–Se/Te–La 85 to 180°). That count leaves out Ga.", "The formation energy is relative to double hcp La, α-Ga, trigonal Te and trigonal Se.", "No lower state came from starting with parallel spins."], "on_the_method": {"known_error": "On compounds with a large volume per atom in our tests, it missed measured formation enthalpies by 0.06 eV per atom and volumes by 1.7% on average. Its competing phases and elements may have used any of our builds. Put on one zero, their energies agreed within 0.13 meV per atom in nine of ten, but about one magnetic run in fifty ended in another state."}}, "run_times": {"relaxation_and_ground_state": ["The learned potential PET-MAD, first guess at the structure, which DFT may not use (8 atoms): 13 s on 4 vCPUs (AMD EPYC).", "r²SCAN+rVV10 single point, 2 runs (8 atoms): 14 s (120 k-points, light settings) and 24 s (36 k-points, spin-polarised) on 4 vCPUs (AMD EPYC).", "r²SCAN+rVV10 single point, 3 runs (8 atoms): from 8 s (120 k-points, spin-polarised, light settings) to 14 s (336 k-points) on 16 vCPUs (AMD EPYC), summing to 31 s.", "r²SCAN+rVV10 relaxation (8 atoms, 144 k-points, 4 steps): 11 s on 16 vCPUs (AMD EPYC).", "r²SCAN+rVV10 single point with band energies (8 atoms, 168 k-points, bands at 265 k-points): 13 s on 16 vCPUs (AMD EPYC).", "r²SCAN+rVV10 single point with density of states (8 atoms, 80 k-points, 640-point k-mesh for the density of states): 14 s on 16 vCPUs (AMD EPYC).", "r²SCAN+rVV10+SOC single point with density of states (8 atoms, 80 k-points, 640-point k-mesh for the density of states): 48 s on 16 vCPUs (AMD EPYC).", "Together these used 35 vCPU-minutes."]}}